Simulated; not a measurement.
{"formula": "Ca2Zn3Ge", "space_group": "Pmc2_1", "property": "plasma frequency and Fermi velocity", "method": {"name": "r²SCAN", "program": "The DFT code and BoltzTraP2 26.3.1", "known_error": "In our tests on 28 metals, its plasma frequencies missed the measured ones by 13% in the median and were mostly too high, most of all in the magnets Fe and FeSn, at 1.7 and 2.6 times the measured."}, "notes": ["BoltzTraP2 interpolated the bands from 2565 irreducible k-points. The sums over the Fermi surface are at 300 K, without spin–orbit coupling. The plasma frequency is Drude's, unscreened. All electrons are taken to have one mean free path λ, which isn't calculated. Correlations that make electrons heavier are left out."], "values": {"plasma_frequency_eV": 3.42, "rms_fermi_velocity_1e5_m_per_s": 5.38, "resistivity_times_mean_free_path_1e-16_ohm_m2": 24.1, "lowest_plasma_frequency_eV": 2.47, "highest_plasma_frequency_eV": 4.34, "resistivity_times_mean_free_path_along_best_axis_1e-16_ohm_m2": 14.9, "resistivity_times_mean_free_path_along_worst_axis_1e-16_ohm_m2": 51.6}, "structure": {"cell": {"a": 4.383, "b": 7.754, "c": 7.221}, "sites": [["Ca", "2a", 0, 0.0451, 0], ["Ca", "2b", 0.5, 0.4561, 0.0031], ["Zn", "2a", 0, 0.336, 0.3073], ["Zn", "2a", 0, 0.343, 0.7063], ["Zn", "2b", 0.5, 0.1728, 0.683], ["Ge", "2b", 0.5, 0.1573, 0.3023]], "relaxed_in": "r²SCAN", "starting_structure": "a calculated one, made by putting other elements into a structure from the Materials Project or the Crystallography Open Database and relaxing it with the learned potential PET-OMat"}, "ground_state": {"method": "r²SCAN", "program": "dft", "energy_above_hull_meV_per_atom": 15, "magnetic_order": "none"}, "notes_on_the_results": {"notes": ["The plasma frequency is 4.34 eV along a, 3.20 along c and 2.47 along b, with a root mean square of 3.42. On their own k-mesh, these sums have 0.32 states per eV and atom at the Fermi level.", "The resistivity times λ is 14.9 × 10⁻¹⁶ Ω m² along a, 26.1 along c and 51.6 along b, with a harmonic mean of 24.1."]}, "run_times": {"this_property": ["r²SCAN single point with band energies, 10 runs (12 atoms, 180 k-points): from 16 s (bands at 69 k-points) to 68 s (bands at 1,282 k-points) on 16 vCPUs (AMD EPYC), summing to 6.2 min.", "BoltzTraP2, band interpolation and Boltzmann transport, 5 runs (12 atoms, 7 bands): from 4 s (69 irreducible k-points) to 47 s (2,565 irreducible k-points) on 4 vCPUs (AMD EPYC), summing to 73 s.", "Together these used 1.7 vCPU-hours."]}}